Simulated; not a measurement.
{"formula": "Na2Mn2VSe6", "space_group": "C2/m", "property": "magnetic ground state among collinear orders", "method": {"name": "r²SCAN", "program": "our DFT code", "known_error": "On metals of V to Ni other than oxides and halides in our tests, it told rightly whether a magnet has a net moment or is an antiferromagnet in 82 of 96, made strong magnets' net moments 14% too large on average, and gave moments to 13 of 22 that have no magnetic order. Its competing phases and elements may have used any of our builds. Put on one zero, their energies agreed within 0.13 meV per atom in nine of ten, but about one magnetic run in fifty ended in another state."}, "notes": ["The moments are spins alone, and a site's is that within a sphere whose radius is about 0.4 of its atom's shortest bond.", "A label such as Se1 counts that element's sites, in the structure's order.", "The polarisation is averaged over about 0.1 eV.", "r²SCAN can give a metal moments that are too large, or that the real one lacks, and can choose the wrong order."], "caution": "Some of these results are doubtful; see the notes after them.", "structure": {"cell": {"a": 6.461, "b": 11.085, "c": 7.245, "beta": 107.67}, "sites": [["Na", "4g", 0, 0.167, 0], ["Mn", "4h", 0, 0.333, 0.5], ["V", "2c", 0, 0, 0.5], ["Se", "4i", 0.2696, 0, 0.2987], ["Se", "8j", 0.2346, 0.1683, 0.7]], "relaxed_in": "r²SCAN", "starting_structure": "a calculated one from the Alexandria database"}, "values": {"magnetic_order": "ferromagnetic", "kind_of_order_is_decided_in_this_method": false, "net_moment_μB_per_formula_unit": 9.0, "magnetisation_T": 0.42, "site_moments_μB": {"Mn": 3.65, "V": 1.95, "Se1": -0.1, "Se2": -0.13}, "spin_polarisation_at_fermi_level_percent": 100, "whole_band_gap_of_the_insulating_spin_eV": 1.4, "list_of_orders": [{"order": "parallel spins", "energy_meV_per_magnetic_atom": 0}, {"order": "spins opposed in none of the Mn–V pairs at 3.69 Å, none of the Mn–Mn pairs at 3.70 Å, none at 3.72 Å, all at 7.22 Å and all at 7.25 Å", "energy_meV_per_magnetic_atom": 3.1}, {"order": "spins opposed in none of the Mn–V pairs at 3.69 Å, all of the Mn–Mn pairs at 3.70 Å, half at 3.72 Å, half at 7.22 Å and none at 7.25 Å", "energy_meV_per_magnetic_atom": 45}, {"order": "spins opposed in all of the Mn–V pairs at 3.69 Å, none of the Mn–Mn pairs at 3.70 Å, all at 3.72 Å, all at 7.22 Å and none at 7.25 Å", "energy_meV_per_magnetic_atom": 70}, {"order": "Mn opposed to V (spins opposed in all of the Mn–V pairs at 3.69 Å, none of the Mn–Mn pairs at 3.70 Å, none at 3.72 Å, none at 7.22 Å and none at 7.25 Å)", "energy_meV_per_magnetic_atom": 115}]}, "ground_state": {"method": "r²SCAN", "program": "our DFT code", "energy_above_hull_meV_per_atom": 0}, "repeats": [{"of": "relaxation and ground state", "report": ["VASP relaxed Na₂Mn₂VSe₆ again in r²SCAN, from our DFT code's structure but with its own starting spins, with VASP's own PAW files and energies of the elements. Our DFT code's values are in brackets.", "It has space group C2/m, with a = 6.458 Å (6.461 Å), b = 11.084 Å (11.085 Å), c = 7.229 Å (7.245 Å), β = 107.63° (107.67°), and no atom shifted by more than 0.005 Å within the cell.", "Formation energy: −0.981 eV per atom (−0.976).", "Volume: 22.42 Å³ per atom (22.47).", "Gap: 0.00 eV (0.00).", "Net moment: 9.00 μB per formula unit (9.00).", "Largest site moment: 3.66 μB (3.65).", "Magnetism: undecided, since the lowest states are too close to rank with confidence. One has opposed spins and no net moment, and the results here are for another, which is ferromagnetic, with a net moment of 9.00 μB per formula unit (μ₀M = 0.425 T). The moments within atomic spheres, whose radii are about 0.4 of each atom's shortest bond and so grow with it, are Mn 3.66, V 1.95, Se1 −0.10, Se2 −0.13 μB.", "This is the lowest state found from 15 collinear starts. On the structure relaxed from parallel spins, rougher runs with fewer k-points give the states these energies in meV per Mn or V atom, by the share of pairs that are opposed: parallel, 0; none of Mn–V at 3.69 Å, none of Mn–Mn at 3.70 Å, none at 3.72 Å, all at 7.21 Å and all at 7.23 Å, +2.2; none of Mn–V at 3.69 Å, all of Mn–Mn at 3.70 Å, half at 3.72 Å, half at 7.21 Å and none at 7.23 Å, +44; all of Mn–V at 3.69 Å, none of Mn–Mn at 3.70 Å, all at 3.72 Å, all at 7.21 Å and none at 7.23 Å, +68; Mn opposed to V (all of Mn–V at 3.69 Å, none of Mn–Mn at 3.70 Å, none at 3.72 Å, none at 7.21 Å and none at 7.23 Å), +112. With the full k-points, and relaxed only where that promised a gain, the best other state lies 3.2 meV per Mn or V atom higher. The list leaves out further states, from +44 up."], "run_times": {"this_calculation": ["VASP, r²SCAN single point (11 atoms, 3×3×3 k-mesh, spin-polarised, light settings): 4.8 min on 4 vCPUs (Intel Xeon).", "VASP, r²SCAN single point, 22 runs (spin-polarised): from 5.4 min (11 atoms, 180 k-points, light settings) to 66 min (44 atoms, 48 k-points, light settings) on 16 vCPUs, summing to 7.5 h.", "VASP, r²SCAN single point (22 atoms, 108 k-points, spin-polarised): 24 min on 32 vCPUs (Intel Xeon).", "The learned potential PET-OMat, finite-difference Hessian to precondition DFT's relaxation, 2 runs: 11 s (11 atoms) and 11 s (22 atoms) on 4 vCPUs (AMD EPYC).", "VASP, r²SCAN relaxation (11 atoms, 100 k-points, spin-polarised, 3 steps): 17 min on 16 vCPUs (AMD EPYC).", "VASP, r²SCAN relaxation (22 atoms, 48 k-points, spin-polarised, 5 steps): 87 min on 32 vCPUs (AMD EPYC).", "VASP, r²SCAN single point with band energies (11 atoms, 192 k-points, bands at 187 k-points, spin-polarised): 25 min on 16 vCPUs (AMD EPYC).", "Together these used 191 vCPU-hours."]}}], "notes_on_the_results": {"notes": ["By their coarse meshes of k-points, the list's energies can be several meV off.", "The magnetic order is undecided, since the lowest states are too close to rank with confidence. One of them has opposed spins and no net moment, and the values are for another.", "This is the lowest state found from 15 collinear starts. The list's distances and energies, per Mn or V atom, are from rougher runs with fewer k-points, on the structure relaxed from parallel spins. With the full k-points, and relaxed only where that promised a gain, the best other state lies 3.0 meV per Mn or V atom higher. The list leaves out further states, from +46 up.", "It is a half-metal, with its gap in the minority spin.", "The ground state's bands, in r²SCAN, touch or overlap only slightly, and that functional can close a real gap."]}}